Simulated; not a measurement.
{"formula": "Ca2Au3In4Si2", "space_group": "Cmmm", "property": "optical response and colour of a metal", "method": {"name": "r²SCAN", "program": "dft", "known_error": "In our tests on 21 metals, its reflectance near 633 nm missed the measured one by 4 percentage points in the median, but by 19 to 28 in copper, TiN and AuAl₂, and in an earlier test by 38 in VN."}, "notes": ["The spectrum is that of independent particles, without local fields or spin–orbit coupling. The free electrons' damping isn't calculated, but taken as 0.1 eV. The transitions between bands are smeared by 0.1 eV, and their lifetimes, which would smooth peaks and dips, are left out.", "A reflectance is a flat surface's at normal incidence, and the colour is that of its mirror reflection in daylight. They and ε are means over polarisations. The film is free-standing and has that mean ε, and the sunlight is AM1.5G. The sphere is far smaller than the wavelength, and a value for a range is a mean over photon energy. The dip is the lowest clear local minimum from 390 to 750 nm, and its place is only rough.", "r²SCAN puts the filled d bands of Au too high, so any transitions from them begin too low, in a true metal by some tenths of an eV.", "The lowest plasmon is taken as the first energy at which ε₁ rises through zero with an ε₂ under 2, or under 5 if that zero is sharp. The strongest peak of energy loss can lie far higher. Over 8 eV ε₁ often grazes zero, so the plasmon can be many eV wide, and another zero could have counted. Its energy hasn't been tested against measurement."], "values": {"unscreened_plasma_energy_of_free_electrons_eV": 5.39, "least_unscreened_plasma_energy_over_polarisations_eV": 4.1, "polarisation_of_plasmon_and_onset": "along a", "lowest_plasmon_eV": 11.31, "interband_onset_eV": null, "reflectance_percent": {"450 nm": 58, "550 nm": 54, "633 nm": 56, "650 nm": 57}, "permittivity_at_633_nm": {"ε1": -3.4, "ε2": 17}, "dip_in_reflectance": {"wavelength_nm": 560, "reflectance_percent": 54}, "interband_ε2": {"0.5 eV": 64, "0.75 eV": 34, "1 eV": 26, "1.25 eV": 20, "1.5 eV": 18, "2 eV": 16, "3 eV": 14, "5 eV": 4.4}, "plasmonic_quality_−ε1/ε2_at_633_nm": 0.21, "colour_CIELAB": {"L*": 79, "a*": 1, "b*": -3, "C*": 3}, "sunlight_absorbed_by_an_opaque_piece_percent": 35, "daylight_through_a_10_nm_film_percent": 25, "width_of_hyperbolic_range_eV": 0.0, "absorption_of_a_small_sphere_in_water_um2_per_um3": {"400 to 700 nm": 16, "700 to 1350 nm": 6.0}, "mean_interband_ε2_from_800_to_2500_nm": 29}, "structure": {"cell": {"a": 4.332, "b": 25.831, "c": 4.474}, "sites": [["Ca", "4i", 0, 0.1828, 0], ["Au", "2a", 0, 0, 0], ["Au", "4j", 0, 0.3635, 0.5], ["In", "4i", 0, 0.4306, 0], ["In", "4j", 0, 0.0665, 0.5], ["Si", "4j", 0, 0.2709, 0.5]], "relaxed_in": "r²SCAN", "starting_structure": "a calculated one, made by putting other elements into a structure from the Materials Project or the Crystallography Open Database and relaxing it with the learned potential PET-OMat"}, "ground_state": {"method": "r²SCAN", "program": "dft", "energy_above_hull_meV_per_atom": 39, "magnetic_order": "none"}, "notes_on_the_results": {"notes": ["The free electrons' plasma energy is 5.39 eV (6.2 along a, 4.1 along b and 5.6 along c). The plasmon is given for light polarised along a, where the crystal conducts best. With the transitions between bands, the lowest plasmon lies at 11.31 eV, where that polarisation's ε₁ rises through zero and ε₂, with the free electrons' part, is 0.87.", "For light polarised along a, the ε₂ of the transitions between bands is already over 1 at 0.3 eV, the lowest energy that is looked at, so no onset is given. A clear window, in which it stays under 1 just above the plasmon, is looked for only where the plasmon lies under 5 eV.", "At 633 nm, by axis, ε is −8.3 + 13i along a, −2.2 + 22i along b and 0.22 + 15i along c. Depending on the polarisation, it reflects 63% along a, 57% along b and 48% along c, a contrast of 14 points by the unrounded values.", "The absorption of a small sphere of it in water has no strong, clear peak between 0.5 and 5 eV, but rises to 120 μm² per μm³ by 5 eV. The sphere's plasmon needs ε₁ near −3.5 and a small ε₂.", "From 1.92 eV to 2.24 eV, ε₁ is negative for one polarisation and positive for another. But to count as hyperbolic it has to be larger in size than ε₂ in both, and no such range is 0.05 eV wide. Within that stretch it comes nearest at 2.12 eV, where ε is −5.4 + 13i along a, −1.3 + 21i along b and 0.72 + 15i along c."]}, "run_times": {"this_property": ["r²SCAN single point with independent-particle optics (11 atoms, 240 k-points, 152 bands, k·p interpolation between the k-points): 2.6 min on 4 vCPUs (AMD EPYC)."]}}